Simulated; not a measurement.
{"film": "Mo", "face": "Mo(111)", "precursor": "MoO2Br2", "co_reactants": ["Si2H6"], "about": "A calculated cycle of thermal atomic layer deposition (ALD), in growth on one face of the film itself, so it says nothing of nucleation on another material. Its values are calculated, and use a measurement only where they say so. The precursor and the process may never have been tried, and volatility wasn't calculated. * marks an adsorbed species, (g) a gas and (s) a solid. Formulas show which atoms are joined, and no multiple bonds.", "caveat": "In rev-vdW-DF2's tests of this slab with Cl, CO and an adatom, a finer k-mesh than the energies' moved an energy of adsorption by up to 0.03 eV (1.5%), a wider cell (where the site was the same) by 0.010 eV (0.6%), and more held layers by 0.06 eV (3.7%), where the percentages are of those energies' mean size.", "series": ["Thermal ALD on Mo(111) with Si2H6, in which the metal's precursor changes", "Thermal ALD on Mo(111) from MoO2Br2, in which the co-reactant changes", "Thermal ALD from MoO2Br2 and Si2H6, in which the film or its face changes"], "conditions": "MoO2Br2 at 10 Pa for 2 s, then Si2H6 at 100 Pa for 10 s, each followed by 5 s in vacuum.", "method": {"slab": "The slab was cut from the crystal at rev-vdW-DF2's lattice (a = 3.149 Å), and is 9.7 Å thick, with its lowest 50% of atoms held. In rev-vdW-DF2 its surface energy is 8% above that of the lowest face that was tried, (110).", "dft": "Plane-wave PAW DFT in our DFT code. Each adsorbed fragment and each step was calculated alone on a slab about 11 to 14 Å wide. Learned potentials proposed poses and paths, and rev-vdW-DF2 gave the structures and the adsorbates' harmonic vibrations. r²SCAN+rVV10, optB88-vdW and RPBE are single points on those. optB88-vdW is close kin to rev-vdW-DF2, so their agreement shows little. RPBE has no dispersion, and can leave a molecule unbound on those structures, which acts as a false barrier to its landing, so its kinetics means little for bulky precursors.", "network": "The steps were listed by rule: the loss of each ligand, the scissions of small fragments, chosen transfers of H and of ligands, and the ways to volatile products. A step outside that list may be faster. A metal complex or silane that any of our cycles doses is taken only in the pose in which it lands, even where a step makes it on the face. Some have a form that is lower by 0.2 to about 2 eV, so such a step can be far too slow.", "rates": "Harmonic transition-state theory, on the adsorbates' own modes less a saddle's lowest, with those under 50 cm⁻¹ raised to that, and ideal gases with their full entropy. There's no tunnelling, and equivalent paths count once. Diffusion and a molecule's landing in its adsorbed state are assumed to have no barrier. An atom joins or leaves a solid, with no barrier, as a bare adatom. On a flat face a lone one usually lies well above the solid, so the last ligand may leave more easily at a real step or island. A metal atom can also do so with one of the face's O, as at a kink, and in a further run with one halogen. Either can give etching, which may or may not be real. Where DFT's layers of a compound film's own elements, or of Al or Zn, gather into islands, atoms also pass straight between those and the solids, which can speed etching as well as growth, though a step's values are a lone adatom's. Other atoms first have to leave theirs.", "simulation": "Our own mean-field rate equations, with 15 sites a nm² and nothing fitted to measurements, ran from the clean face for up to 100 cycles. Residues can go on building up for thousands, so even a growth that isn't marked as still changing may later fall, or stop. By-products never return, one with a metal, Si or B but no C or H leaves no faster than its vapour pressure in that functional allows (where it isn't also a reactant, and the calculated solids and 100 Pa of O2 can make it up; RPBE's is often many powers of ten above the others', and can give false etching), and the face keeps its structure. In a cycle, residues stay on top and block the face, and a solid that their chemical potentials favour is only noted. The precursor was also run by itself, on the steps that all its cycles on this face share, and once more with its metal's carbides, nitrides, oxides and phosphides free to grow and one atomic layer of the film within reach. Any carbon of its own can also become graphite, with no barrier, in a third such run, and in no other. In those three its own O, and its N except on a nitride, are crowded as its other fragments are. No other solid has a surface of its own, so the model can miss the growth of an oxide that ends a real window. The cycles ended sooner only where they repeated exactly, or were very slow to integrate. Any others are marked as still changing if their deposit varied by over 5% plus 0.005 atoms a nm² in the last 30, unless they swing. A swing's mean can depend on the time steps. Si or B that nothing takes up stays adsorbed, so its dose limits itself by assumption. Bare foreign adatoms that are under 1e-20 a site name no solid, unless the face also holds islands of them, or bare carbon chains.", "crowding": "A fragment's binding weakens as in DFT's layers of it, or of one with the same two or more atoms other than H, and steeply beyond the densest, which a small cell can make too sharp for a large ligand. Any other, and NH3, is raised by the layer's spreading pressure times its van der Waals footprint, and if it's volatile by at most its binding. Any attraction in DFT's layers is left out, unless single atoms gather into islands. A gas with a calculated vapour pressure counts as volatile above 1e-4 Pa, a sharp switch that can itself start or stop the growth. Only this cycle's own layers lend their curves, so another cycle on this face may crowd the same fragment differently. A molecule that may lie on top of the layer takes almost no room, so one that evaporates slowly can pile up past a layer. A metal complex's saddle is raised as its reactants are, and any other by the mean of its two sides. There are no hydrogen bonds between unlike species, so NH3 and H2O are hindered too much. In 5678 of our rev-vdW-DF2 calculations of a fragment or a saddle in a layer of another, made after this rule was chosen, the mean rise was 0.52 eV, and 0.80 eV by this rule, whose mean error was 0.50 eV (77% of the rises' mean size). 40% of those layers were of O, CO, Cl or F, and 75% on pure metals. A full layer can jam, since a step's products need their whole size in it, which can give a false lack of growth. Growth can be very sensitive to those sizes: making one residue 7% smaller cut one cycle's a hundredfold, and giving fragments that differ only in H their own sizes, in place of one, moved some onsets by over 200 K, in several functionals alike. The model also assumes that H crowds only H, that bare metal atoms crowd only each other, that a co-reactant's own O, N, halogen, Si, B, Al or Zn species crowd only each other (but for O beside a halide or oxide precursor), and that all the rest crowd each other. In DFT's layers those groups do crowd each other. The assumption stands in for a real layer's defects and for reactions on top of it, so the groups' amounts can add up to more than a real face holds. One further run has a single group. MoO and MoOH take MoO2's curve, scaled by their footprints."}, "checks_against_measurements": ["This model missed our pass mark against published processes (70% of each outcome right, and temperatures within 50 K, better than guessing their median and 75% in order). So did an earlier version, whose cases guided its changes. It ran at its own doses, on flat faces, and is fitted to no case, but wasn't built blind to any. Growth counted, self-limited or not, at any temperature that the paper tried, unless one foreign solid stayed favoured. The figures are rev-vdW-DF2's. Its new cases are too few for a pass. Of 6 processes that grew the metal, it grew it in 3, but all of those are just old cases with one more dose. In 6 that grew an oxide or a nitride, it grew no metal, but nothing else either. For 7 precursors, its temperatures of decomposition were a mean 219 K from the published ones (42% of the absolute temperature; +162 K with its sign), or 120 K (23%; +40 K) if their carbon can become graphite, against 85 K for guessing their median. Many of the published ones are only upper bounds, and one is disputed. On the old cases, which are no test of the changes, it grew the metal in 19 of the 24 that did (RPBE in 4, and rev-vdW-DF2 in 2 if every adsorbate crowds every other), and wrongly in 3 of the 11 that didn't. It was off by 78 K (16%; +58 K) in 18 lowest reported temperatures of growth, against 47 K for guessing, and by 267 K (50%; +255 K) in 8 of decomposition, or 126 K (24%; +37 K) with graphite, against 86 K. Temperatures outside 50 to 650 °C count as those ends, and without graphite 9 of the 15 precursors didn't decompose below 650 °C. Most of the processes that grew the metal burn the ligands of Ru, Rh or Ir, and none confirms the model's growth from a chloride, or of a silicide or an aluminide.", "The model also missed our pass mark on published processes for Co, Cu, Ni, Pt, W and four nitrides, with no silicide or aluminide among them. They were listed beforehand, but the model was then changed after runs on closely related cycles, and a few weren't calculated. In rev-vdW-DF2 it grew the metal in 13 of 15 that did (7 if every adsorbate crowds every other, and 4 in RPBE), though two of those were only a Cu precursor's own decomposition. The count stayed at 13 until more of nitrogen's steps were added, which made it 14, but that came after these results had been seen, so the gain is no test. It grew the metal in just 2 of 12 more that had been set aside as poorer tests. It grew a conducting nitride in 2 of 10 that did, and only from 450 °C. Of 28 that gave an oxide, another nitride or nothing, it wrongly grew the conductor in 11 (4 with that crowding), and nothing in 14. With O₂ or O₃ as the only co-reactant, all 12 processes of Co, Cu, Ni and W really gave oxides, but it gave the metal in 7. It was off by a mean 122 K (23% of the absolute temperature; +89 K with its sign) in 11 lowest reported temperatures of growth, most of all on the nitrides, against 79 K for guessing their median. In 11 temperatures of decomposition, many only bounds and none on Cu or Ni, it was off by 264 K (51%; +264 K), or 135 K (26%; +84 K) with graphite, against 66 K. Those figures count as 650 °C the 2 that didn't grow below that, and the 7 that didn't decompose (1 with graphite).", "Against the tabulated enthalpies of 26 whole reactions of 12 precursors (halides, carbonyls and RuO₄), for each molecule of precursor, the mean absolute error was 1.57 eV (47% of the mean size) in rev-vdW-DF2, 1.59 (47%) in r²SCAN+rVV10, 1.94 (57%) in optB88-vdW and 1.76 (52%) in RPBE. Every one was too far uphill in every method, so the methods' spread doesn't show this error. VASP repeated three of them in all but RPBE, and was a further 0.05 to 0.36 eV uphill (2% to 13% of the error). In rev-vdW-DF2, 93 differences between them of over 0.3 eV (5.1 on average) were 15% off, and 95% had the right sign. So rev-vdW-DF2 missed our pass mark (0.5 eV and 15%). For 3 that burn two precursors' ligands, the mean absolute error was 5.53 eV (8.9% of the mean size) in rev-vdW-DF2, 4.46 (7.1%) in r²SCAN+rVV10, 5.67 (9.1%) in optB88-vdW and 4.88 (7.8%) in RPBE. So rev-vdW-DF2 missed our pass mark (the same).", "Against 15 barriers of small molecules on Ru, Rh, Ir and NiAl, derived from measurements (three are those of functionals that match molecular beams, one of them RPBE), the mean absolute error was 0.41 eV (46% of the mean size) in rev-vdW-DF2, 0.50 (55%) in r²SCAN+rVV10, 0.35 (39%) in optB88-vdW and 0.16 (18%) in RPBE. On average rev-vdW-DF2 put the 7 from the gas 0.56 eV (77%) too low, the 5 splittings on the surface 0.29 eV (31%) too low and the 3 recombinations 0.28 eV (22%) too high. In rev-vdW-DF2, 29 differences between them of over 0.2 eV (0.87 on average) were 58% off, and 86% had the right sign. So rev-vdW-DF2 missed our pass mark (0.2 eV and 25%, with differences under 50% off and 85% right in sign). RPBE met it. Trends between faces are barely tested. No measured case had a halogen, a precursor or a large ligand, or was on Mo or a silicide.", "Against 9 binding energies of H, O and small molecules on Ru, Rh and Ir, derived from measurements, the mean absolute error was 0.33 eV (29% of the mean size) in rev-vdW-DF2, 0.49 (43%) in r²SCAN+rVV10, 0.33 (29%) in optB88-vdW and 0.29 (25%) in RPBE. In rev-vdW-DF2, all of them were too strong. RPBE's error is mostly that of NH₃ and two alkanes, which it binds too weakly or not at all. In rev-vdW-DF2, 7 differences between them of over 0.2 eV (0.61 on average) were 25% off, and 100% had the right sign. So rev-vdW-DF2 missed our pass mark (0.2 eV and 25%, with differences under 50% off and 85% right in sign). Trends between faces are barely tested. No measured case had a halogen, a precursor or a large ligand, or was on Mo or a compound."], "this_network": {"fragments": 49, "steps": {"with a saddle": 49, "with no saddle on their lowest proposed path": 12, "with an estimated top": 8, "dropped, since a fragment of theirs falls apart by itself": 7}, "layers": 9}, "how_steps_are_given": "Each functional's list is the reaction energy and the barrier (electronic, in eV), and log10 of the rate constant per second at 200, 300 and 400 °C. All are for the bare face, and count from reactants that lie apart, so crowding changes them. A rate is the constant times each reactant's coverage, and a landing's is for one site at its dose's pressure. The bonds and the prefactor are rev-vdW-DF2's, and the prefactor goes with the electronic barrier at 300 °C. The lists of fastest steps rank only scissions, chosen transfers and desorption, and not additions or most other reverse steps, which may be faster.", "cycle": {"simulation": "rev-vdW-DF2's at 600 °C", "outcome": "self-limited growth, with solid SiO2 favoured; the precursor by itself deposits more if its residues can form MoO2", "its last cycle's balance for each Mo atom, to two figures, without traces but with side reactions, which an endless supply of gas can make huge": "10 MoO2Br2(g) + 3.9 Si2H6(g) → Mo(s) + 5.5 MoOBr3(g) + 0.23 MoOBr2(g) + 3.7 MoO2Br(g) + 7.7 SiO(g) + 12 H2(g) + 0.15 Br(g)", "doubt": "For its gases to leave at 600 °C, the model's crowding has to weaken their binding: SiO's by at least 1.1 eV, MoOBr3's by at least 2.2 eV, MoO2Br's by at least 3.5 eV and MoOBr2's by at least 3.1 eV. On a real face they may stay, or react in another way.", "route": "One closed route along that cycle's net flows, for one unit of Mo. Others run beside it, so its net reaction needn't be the balance.", "net": {"reaction": "3 MoO2Br2(g) + 2 Si2H6(g) → Mo(s) + 2 MoOBr3(g) + 4 SiO(g) + 6 H2(g)", "electronic energy, and free energy at 200, 300 and 400 °C with each gas at 1 bar, in eV": {"rev-vdW-DF2": [5.53, 0.84, -0.06, -0.97], "r²SCAN+rVV10": [6.63, 1.93, 1.03, 0.13], "optB88-vdW": [5.51, 0.82, -0.09, -0.99], "RPBE": [5.99, 1.29, 0.39, -0.51]}, "agreement": "The functionals disagree on the sign at 300 °C, where they differ by up to 1.12 eV, or 285% of its mean size.", "by_other_methods": {"about": "Enthalpy at 298 K, partly from measurement. The gases and the solid's free atoms are in each method, in Gaussians, with rev-vdW-DF2's vibrations. The atoms condense by their elements' measured enthalpies of sublimation (CRC Handbook, 2000), and a compound forms from its elements in rev-vdW-DF2. It has no spin–orbit coupling, whose lowering of a heavy atom would put deposition further downhill. No rate or simulation uses it. Against the tabulated enthalpies of 12 reductions of gaseous halides and oxides by H₂, the mean absolute error was 0.46 eV (20% of the mean size) in ωB97M-V, 0.55 (23%) in ωB97M(2) and 0.35 (15%) in CCSD(T). So ωB97M-V missed our pass mark (0.5 eV and 15%). On the 26 reactions by which the slabs' methods were checked, the mean absolute error was 0.72 eV (21% of the mean size) in ωB97M-V, 0.85 (25%) in ωB97M(2) and 0.32 (9.4%) in CCSD(T). On the 3 that burn ligands, the mean absolute error was 1.68 eV (2.7% of the mean size) in ωB97M-V, 1.68 (2.7%) in ωB97M(2) and 0.32 (2.1%) in CCSD(T) (on the 1 that gave a value). No scored case had Rh or Ir.", "enthalpy_at_25_°C_eV": {"CCSD(T)": 3.92, "ωB97M-V": 2.78, "ωB97M(2)": 4.34}}}, "doses": [{"dose": "MoO2Br2", "sum": "3 MoO2Br2(g) → 2 MoOBr3(g) + MoO3* + O*", "steps": [{"step": "MoO2Br2(g) → MoO2Br2*", "times": "3", "rev-vdW-DF2": [-6.46, 0.0, 3.7, 3.6, 3.6], "r²SCAN+rVV10": [-7.15, 0.0, 3.7, 3.6, 3.6], "optB88-vdW": [-6.34, 0.0, 3.7, 3.6, 3.6], "RPBE": [-4.53, 0.0, 3.7, 3.6, 3.6]}, {"step": "MoO2Br2* → MoOBr2* + O*", "times": "2", "rev-vdW-DF2": [0.03, 0.76, 5.0, 6.4, 7.4], "r²SCAN+rVV10": [0.05, 0.85, 4.0, 5.6, 6.7], "optB88-vdW": [-0.01, 0.69, 5.7, 7.0, 7.9], "RPBE": [-0.03, 0.58, 6.8, 7.9, 8.7], "bonds_at_the_saddle": "Mo–O 2.72 Å", "log10_prefactor": 13.1}, {"step": "MoO2Br2* → MoO2Br* + Br*, with no saddle by assumption", "note": "Many starts of MoO2Br2* fell apart as they relaxed on the learned potential PET-MAD, so the simulation lets it split and rejoin with no saddle, beside any path that has one. DFT didn't test that.", "reaction_energy_eV": {"rev-vdW-DF2": -0.59, "r²SCAN+rVV10": -0.67, "optB88-vdW": -0.64, "RPBE": -0.69}}, {"step": "MoO2Br* → MoO2* + Br*", "rev-vdW-DF2": [-0.2, 0.21, 10.3, 10.7, 11.0], "r²SCAN+rVV10": [-0.22, 0.26, 9.8, 10.3, 10.6], "optB88-vdW": [-0.21, 0.18, 10.6, 11.0, 11.2], "RPBE": [-0.15, 0.16, 10.9, 11.2, 11.4], "bonds_at_the_saddle": "Mo–Br 3.65 Å", "log10_prefactor": 12.6}, {"step": "MoOBr2* + Br* → MoOBr3*", "times": "2", "rev-vdW-DF2": [1.8, 1.82, -6.9, -3.5, -1.1], "r²SCAN+rVV10": [1.94, 1.95, -8.3, -4.6, -2.1], "optB88-vdW": [1.73, 1.75, -6.1, -2.8, -0.5], "RPBE": [1.86, 1.87, -7.4, -3.9, -1.5], "bonds_at_the_saddle": "Mo–Br 3.11 Å", "log10_prefactor": 12.5}, {"step": "MoOBr3* → MoOBr3(g)", "times": "2", "rev-vdW-DF2": [5.64, 5.64, -40.5, -30.2, -23.0], "r²SCAN+rVV10": [6.11, 6.11, -45.5, -34.3, -26.5], "optB88-vdW": [5.61, 5.61, -40.2, -30.0, -22.8], "RPBE": [3.79, 3.79, -20.8, -14.0, -9.2], "log10_prefactor": 19.4}, {"step": "MoO2* + O* → MoO3*", "rev-vdW-DF2": [-0.24, 0.45, 8.1, 8.9, 9.5], "r²SCAN+rVV10": [-0.2, 0.55, 7.1, 8.1, 8.8], "optB88-vdW": [-0.38, 0.4, 8.6, 9.3, 9.9], "RPBE": [-0.85, 0.08, 12.0, 12.2, 12.3], "bonds_at_the_saddle": "Mo–O 3.49 Å", "log10_prefactor": 12.9}]}, {"dose": "Si2H6", "sum": "MoO3* + 2 Si2H6(g) + O* → Mo(s) + 4 SiO(g) + 6 H2(g)", "steps": [{"step": "Si2H6(g) → Si2H6*", "times": "2", "rev-vdW-DF2": [-2.02, 0.0, 5.0, 5.0, 4.9], "r²SCAN+rVV10": [-2.3, 0.0, 5.0, 5.0, 4.9], "optB88-vdW": [-1.88, 0.0, 5.0, 5.0, 4.9], "RPBE": [-1.05, 0.0, 5.0, 5.0, 4.9]}, {"step": "MoO3* → MoO2* + O*", "rev-vdW-DF2": [0.24, 0.69, 5.8, 7.0, 7.9], "r²SCAN+rVV10": [0.2, 0.75, 5.2, 6.6, 7.5], "optB88-vdW": [0.38, 0.78, 4.8, 6.2, 7.3], "RPBE": [0.85, 0.93, 3.2, 4.9, 6.1], "bonds_at_the_saddle": "Mo–O 3.49 Å", "log10_prefactor": 13.1}, {"step": "Si2H6* → SiH2SiH2* + 2 H*, with no saddle by assumption", "times": "2", "note": "Many starts of Si2H6* fell apart as they relaxed on the learned potential PET-MAD, so the simulation lets it split and rejoin with no saddle, beside any path that has one. DFT didn't test that.", "reaction_energy_eV": {"rev-vdW-DF2": -2.38, "r²SCAN+rVV10": -2.67, "optB88-vdW": -2.3, "RPBE": -2.38}}, {"step": "SiH2SiH2* → 2 SiH2*", "times": "2", "rev-vdW-DF2": [-1.34, 0.66, 6.9, 8.0, 8.8], "r²SCAN+rVV10": [-1.62, 0.75, 5.9, 7.2, 8.1], "optB88-vdW": [-1.13, 0.64, 7.1, 8.2, 9.0], "RPBE": [-1.25, 0.7, 6.5, 7.7, 8.6], "bonds_at_the_saddle": "Si–Si 3.24 Å", "log10_prefactor": 13.8}, {"step": "MoO2* → MoO* + O*", "rev-vdW-DF2": [0.47, 1.13, 1.3, 3.4, 4.8], "r²SCAN+rVV10": [0.54, 1.25, 0.0, 2.3, 3.9], "optB88-vdW": [0.49, 1.12, 1.4, 3.5, 4.9], "RPBE": [0.42, 0.93, 3.4, 5.1, 6.3], "bonds_at_the_saddle": "Mo–O 2.90 Å", "log10_prefactor": 13.3}, {"step": "SiH2* → SiH* + H*", "times": "4", "rev-vdW-DF2": [-0.32, 0.11, 12.2, 12.4, 12.5], "r²SCAN+rVV10": [-0.37, 0.09, 12.3, 12.5, 12.6], "optB88-vdW": [-0.32, 0.12, 12.0, 12.2, 12.4], "RPBE": [-0.33, 0.11, 12.1, 12.3, 12.5], "bonds_at_the_saddle": "Si–H 1.82 Å", "log10_prefactor": 13.3}, {"step": "MoO* → Mo(s) + O*, as at a kink, with no saddle by assumption", "reaction_energy_eV": {"rev-vdW-DF2": -0.01, "r²SCAN+rVV10": -0.02, "optB88-vdW": 0.01, "RPBE": 0.3}}, {"step": "SiH* → Si* + H*", "times": "4", "rev-vdW-DF2": [-0.44, 0.15, 11.8, 12.1, 12.2], "r²SCAN+rVV10": [-0.5, 0.15, 11.8, 12.1, 12.2], "optB88-vdW": [-0.44, 0.16, 11.7, 12.0, 12.2], "RPBE": [-0.44, 0.16, 11.7, 12.0, 12.2], "bonds_at_the_saddle": "Si–H 1.81 Å", "log10_prefactor": 13.4}, {"step": "Si* + O* → SiO*", "times": "4", "rev-vdW-DF2": [0.41, 0.86, 3.9, 5.5, 6.6], "r²SCAN+rVV10": [0.5, 1.0, 2.3, 4.2, 5.5], "optB88-vdW": [0.37, 0.83, 4.2, 5.7, 6.8], "RPBE": [0.2, 0.71, 5.4, 6.7, 7.7], "bonds_at_the_saddle": "O–Si 2.46 Å", "log10_prefactor": 13.0}, {"step": "SiO* → SiO(g)", "times": "4", "rev-vdW-DF2": [4.12, 4.12, -26.8, -19.3, -14.1], "r²SCAN+rVV10": [4.7, 4.7, -33.0, -24.4, -18.4], "optB88-vdW": [3.96, 3.96, -25.1, -17.9, -12.9], "RPBE": [3.64, 3.64, -21.7, -15.0, -10.4], "log10_prefactor": 16.9}, {"step": "2 H* → H2*", "times": "6", "rev-vdW-DF2": [0.9, 1.0, 2.9, 4.7, 6.0], "r²SCAN+rVV10": [1.05, 1.12, 1.6, 3.7, 5.1], "optB88-vdW": [0.91, 1.03, 2.6, 4.5, 5.8], "RPBE": [0.9, 1.0, 2.9, 4.7, 6.0], "bonds_at_the_saddle": "H–H 1.21 Å", "log10_prefactor": 13.5}, {"step": "H2* → H2(g)", "times": "6", "rev-vdW-DF2": [0.22, 0.22, 12.4, 12.7, 12.9], "r²SCAN+rVV10": [0.3, 0.3, 11.6, 12.0, 12.3], "optB88-vdW": [0.19, 0.19, 12.8, 13.0, 13.1], "RPBE": [0.03, 0.03, 13.0, 13.1, 13.1], "log10_prefactor": 14.7}]}]}, "competing_reactions": {"fastest_steps_of_each_reactant_and_ligand": {"MoO2Br2*": [{"step": "MoO2Br2* → MoO2Br* + Br*", "rev-vdW-DF2": [-0.59, 0.07, 11.7, 11.8, 11.9], "r²SCAN+rVV10": [-0.67, 0.08, 11.6, 11.7, 11.8], "optB88-vdW": [-0.64, 0.06, 11.8, 11.9, 12.0], "RPBE": [-0.69, 0.04, 12.0, 12.1, 12.2], "bonds_at_the_saddle": "Mo–Br 3.21 Å", "log10_prefactor": 12.4}, {"step": "MoO2Br2* → MoOBr2* + O*", "values": "as above"}, {"step": "MoO2Br2* + Si* → MoO2Br* + Br* + Si*", "note": "No minimum was found for SiBr*, whose pieces stand for it.", "rev-vdW-DF2": [-0.59, 0.92, 2.4, 4.1, 5.3], "r²SCAN+rVV10": [-0.67, 1.07, 0.7, 2.7, 4.1], "optB88-vdW": [-0.64, 0.91, 2.5, 4.2, 5.4], "RPBE": [-0.69, 0.8, 3.6, 5.1, 6.2], "bonds_at_the_saddle": "Mo–Br 3.55 Å, Br–Si 2.66 Å", "log10_prefactor": 12.2}, {"step": "MoO2Br2* → MoO2Br2(g)", "rev-vdW-DF2": [6.46, 6.46, -49.7, -37.8, -29.6], "r²SCAN+rVV10": [7.15, 7.15, -57.0, -43.9, -34.7], "optB88-vdW": [6.34, 6.34, -48.4, -36.8, -28.7], "RPBE": [4.53, 4.53, -29.1, -20.8, -15.1], "log10_prefactor": 19.0}], "Si2H6*": [{"step": "Si2H6* → SiH2SiH2* + 2 H*, with no saddle by assumption", "values": "as above"}, {"step": "Si2H6* → SiH3SiH2* + H*", "rev-vdW-DF2": [-1.57, 0.04, 12.7, 12.8, 12.8], "r²SCAN+rVV10": [-1.79, 0.06, 12.5, 12.6, 12.7], "optB88-vdW": [-1.45, 0.04, 12.8, 12.8, 12.9], "RPBE": [-1.62, 0.06, 12.5, 12.6, 12.7], "bonds_at_the_saddle": "Si–H 2.26 Å", "log10_prefactor": 13.2}, {"step": "Si2H6* → 2 SiH3*", "rev-vdW-DF2": [-3.29, 0.02, 12.5, 12.5, 12.5], "r²SCAN+rVV10": [-3.78, 0.0, 12.8, 12.7, 12.7], "optB88-vdW": [-2.99, 0.07, 12.0, 12.1, 12.2], "RPBE": [-3.19, 0.04, 12.3, 12.3, 12.4], "bonds_at_the_saddle": "Si–Si 2.40 Å", "log10_prefactor": 12.7}, {"step": "Si2H6* → Si2H6(g)", "rev-vdW-DF2": [2.02, 2.02, -4.8, -1.0, 1.7], "r²SCAN+rVV10": [2.3, 2.3, -7.7, -3.4, -0.4], "optB88-vdW": [1.88, 1.88, -3.2, 0.3, 2.7], "RPBE": [1.05, 1.05, 5.6, 7.6, 8.9], "log10_prefactor": 16.8}]}, "the_precursor_alone": {"about": "One dose and purge of the precursor on the clean face at 400 °C, in rev-vdW-DF2's simulation.", "gases_given_off_less_taken_up_per_nm2": {"MoO2Br2(g)": -10, "MoOBr3(g)": 6.9}, "left_on_each_nm2": {"O*": 4.1, "MoO2*": 2.6, "MoO3*": 1.5, "Mo*": 0.97}, "doubt": "For its gases to leave at 400 °C, the model's crowding has to weaken their binding: MoOBr3's by at least 2.9 eV. On a real face they may stay, or react in another way.", "one_of_its_routes": "MoO2Br2(g) → 2/3 MoOBr3(g) + 1/3 MoO3* + 1/3 O*", "steps": [{"step": "MoO2Br2(g) → MoO2Br2*", "values": "as above"}, {"step": "MoO2Br2* → MoOBr2* + O*", "times": "2/3", "values": "as above"}, {"step": "MoO2Br2* → MoO2Br* + Br*, with no saddle by assumption", "times": "1/3", "values": "as above"}, {"step": "MoO2Br* → MoO2* + Br*", "times": "1/3", "values": "as above"}, {"step": "MoOBr2* + Br* → MoOBr3*", "times": "2/3", "values": "as above"}, {"step": "MoOBr3* → MoOBr3(g)", "times": "2/3", "values": "as above"}, {"step": "MoO2* + O* → MoO3*", "times": "1/3", "values": "as above"}]}, "by_thermodynamics": {"about": "Each reactant's most favourable overall reaction by itself or with the film, whatever its rate, among the calculated solids and this network's gases, by rev-vdW-DF2's free energy at 300 °C.", "MoO2Br2": {"reaction": "Mo(s) + MoO2Br2(g) → MoBr2(s) + MoO2(s)", "electronic energy, and free energy at 200, 300 and 400 °C with each gas at 1 bar, in eV": {"rev-vdW-DF2": [-2.51, -1.32, -1.08, -0.85], "r²SCAN+rVV10": [-2.97, -1.77, -1.53, -1.3], "optB88-vdW": [-2.78, -1.59, -1.35, -1.12], "RPBE": [-0.66, 0.54, 0.78, 1.01]}, "agreement": "The functionals disagree on the sign at 300 °C, where they differ by up to 2.31 eV, or 195% of its mean size."}, "Si2H6": {"reaction": "6 Mo(s) + Si2H6(g) → 2 Mo3Si(s) + 3 H2(g)", "electronic energy, and free energy at 200, 300 and 400 °C with each gas at 1 bar, in eV": {"rev-vdW-DF2": [-2.99, -3.95, -4.12, -4.3], "r²SCAN+rVV10": [-3.22, -4.17, -4.35, -4.53], "optB88-vdW": [-2.51, -3.47, -3.64, -3.82], "RPBE": [-2.61, -3.56, -3.74, -3.92]}, "agreement": "The functionals agree on the sign at 300 °C, where they differ by up to 0.71 eV, or 18% of its mean size."}}, "decomposition_in_the_gas": {"method": "Single points in Gaussian bases in our DFT code, on PBE0-D3(BJ) structures, for the single steps that a search with the learned potential OrbMol-v2 found likeliest. Saddles have transition-state theory's rates, and bonds that break without one a ceiling, from rejoining at every collision. The rates are for 10 Pa of the vapour in 100 Pa of N2, and are forward ones alone, so less is lost where the products rejoin. Surfaces, chains and routes of several steps aren't counted, and can be far faster. Against 5 measured rates of silanes' and aluminium alkyls' eliminations at high pressure, the rates were off by a mean factor of 18.1 in ωB97M-V, 19.8 in PBE0-D3(BJ) and 86.0 in r²SCAN-D4. As free-energy barriers, in ωB97M-V, 8 differences between them of over 0.2 eV (0.68 on average) were 29% off, and 100% had the right sign. So ωB97M-V missed our pass mark (tenfold, with differences under 50% off and 85% right in sign). No transition metal's rate was checked, nor the slowing at low pressure. These rates aren't in the simulation.", "MoO2Br2": {"fastest_at_400_°C": "MoO2Br2 → MoO2Br + Br", "log10 of a ceiling on the calculated channels' forward rate per second at 200, 300 and 400 °C": {"ωB97M-V": [-20.3, -14.4, -10.3], "PBE0-D3(BJ)": [-22.4, -16.1, -11.7], "r²SCAN-D4": [-24.1, -17.5, -12.9], "ωB97M(2)": [-22.9, -16.5, -12.0], "CCSD(T)": [-22.0, -15.8, -11.5]}}, "Si2H6": {"fastest_at_400_°C": "Si2H6 → SiH4 + SiH2", "doubts": ["Some of these results are doubtful; see the notes after them."], "log10 of the calculated channels' forward rate per second at 200, 300 and 400 °C": {"ωB97M-V": [-7.6, -3.8, -1.2], "PBE0-D3(BJ)": [-9.8, -5.4, -2.5], "r²SCAN-D4": [-9.9, -5.5, -2.6], "ωB97M(2)": [-8.0, -4.1, -1.5], "CCSD(T)": [-8.0, -4.1, -1.5]}, "notes_on_the_results": {"doubts": ["This molecule is one of the check's. At 327 °C and high pressure, ωB97M-V's rate for single molecules is 25 times too fast."]}}}}, "simulated_growth": {"about": "Simulated every 25 °C. Growth is the metal's atoms a nm² in the last cycle, and counts from 0.15. It's unlimited, as in chemical vapour deposition, if it's over 30 or if a dose of the precursor by itself still deposits over a quarter as much after 200 to 1,900 s of it, on the shared steps, which lack any traps or routes that this cycle's add. That deposit may then still be changing, by tenfold or more. What one reactant deposits otherwise is named at about that share, and etching is a net loss of the metal. Such rates assume an endless supply of gas. Self-limited growth needn't be saturated, since the cycle may clear the residues that stop a reactant by itself. A window is where growth is self-limited, the metal's share of the deposit is within 9 at.% of the film's, the precursor doesn't go on depositing with its residues, and no foreign solid is named. One is named only if it's favoured at the end of every dose (in unlimited growth, of the precursor's), among the elements and the incomplete set of compounds, nearly all binary, that were calculated. The face also has to hold over one atom a nm² of each of its foreign elements, even if only in whole ligands, so a solid may be favoured within a window too. Of several, the one that gains most for each of its atoms is named, though another may be more stable. All four functionals put every checked deposition from a halide, a carbonyl or RuO4 too far uphill, by about half of its enthalpy's mean size, so a lack of growth, or etching, may be false even where they agree.", "doubt": "MoO2Br or SiO leaves as fast as its vapour pressure in the model allows at 550 to 650 °C in rev-vdW-DF2; 525 to 550 °C in r²SCAN+rVV10; 500 to 650 °C in optB88-vdW; 425 to 525 °C in RPBE. That rate is an upper bound, and the pressure can be several powers of ten off, so any etching, onset or end of growth there is unsure. In rev-vdW-DF2 at 250 to 625 °C the cycles leave over 1.5 units of adsorbed oxide on each nm². Its crowding is from DFT's layers, which from 5 or 6 units a nm² are two storeys of linked oxide, so a real face may go on oxidising. Those curves are unsure among O*, and any oxyhalides keep their footprints. ", "rev-vdW-DF2": {"outcomes": {"50 to 450 °C": "no growth of Mo, with solid SiO2 favoured", "475 to 575 °C": "no growth of Mo, with solid SiO2 favoured; the precursor by itself deposits more if its residues can form MoO2", "600 to 625 °C": "self-limited growth, with solid SiO2 favoured; the precursor by itself deposits more if its residues can form MoO2", "650 °C": "self-limited growth, with solid MoSi2 favoured; the precursor by itself deposits more if its residues can form MoO2"}, "°C": [100, 150, 200, 250, 300, 350, 400], "Mo in a cycle": [0, 0, 0, 0, 0, 0, 0], "Mo from the precursor alone": [0, 0, 0, 0, 0, 0, 0], "at_400_°C_where_the_cycles_give_no_growth": {"left_on_each_nm2": {"Si*": 18, "MoO2*": 7.6, "O*": 3.6, "Mo*": 0.97}}}, "r²SCAN+rVV10": {"outcomes": {"50 to 550 °C": "no growth of Mo, with solid SiO2 favoured", "575 to 600 °C": "etching, with solid SiO2 favoured", "625 to 650 °C": "etching, with solid SiO2 favoured; the precursor by itself deposits more if its residues can form MoO2"}, "°C": [100, 150, 200, 250, 300, 350, 400], "Mo in a cycle": [0, 0, 0, 0, 0, 0, 0], "Mo from the precursor alone": [0, 0, 0, -0.0071, 0, 0, 0], "at_400_°C_where_the_cycles_give_no_growth": {"left_on_each_nm2": {"Si*": 18, "MoO2*": 7.8, "O*": 5.0, "Mo*": 0.56}, "most_limiting_step": "The face is still slowly filling with O, of which the doses remove less than they bring."}}, "optB88-vdW": {"outcomes": {"50 to 475 °C": "no growth of Mo, with solid SiO2 favoured", "500 to 600 °C": "no growth of Mo, with solid SiO2 favoured; the precursor by itself deposits more if its residues can form MoO2", "625 °C": "self-limited growth, with solid SiO2 favoured; the precursor by itself deposits more if its residues can form MoO2", "650 °C": "self-limited growth, with solid MoSi2 favoured; the precursor by itself deposits more if its residues can form MoO2"}, "°C": [100, 150, 200, 250, 300, 350, 400], "Mo in a cycle": [0, 0, 0, 0, 0, 0, 0], "Mo from the precursor alone": [0, 0, -0.0094, 0, 0, 0, 0], "at_400_°C_where_the_cycles_give_no_growth": {"left_on_each_nm2": {"Si*": 17, "MoO2*": 7.9, "O*": 3.9, "Mo*": 1.2}}}, "RPBE": {"outcomes": {"50 to 425 °C": "no growth of Mo, with solid SiO2 favoured", "450 °C": "self-limited growth, with solid SiO2 favoured", "475 to 500 °C": "self-limited growth, with solid MoSi2 favoured", "525 to 600 °C": "self-limited growth", "625 to 650 °C": "etching"}, "°C": [100, 150, 200, 250, 300, 350, 400], "Mo in a cycle": [0, 0, 0, 0, 0, 0, 0], "Mo from the precursor alone": [-0.051, 0, 0, 0, 0, 0, -0.029], "at_400_°C_where_the_cycles_give_no_growth": {"left_on_each_nm2": {"Si*": 17, "MoO2Br*": 2.2, "Mo*": 1.9, "O*": 1.3}, "most_limiting_step": "SiO* → SiO(g), in the dose and purge of Si2H6. Its barrier on the bare face is 3.64 eV. Made ten times faster both ways, it raises the growth a few cycles later from -0.0024 to 0.15, the most of 12 tried that pile up no residue. Over the last 20 of 200 more cycles the mean growth is 0.15 with that haste, and -0.0024 without. The gas's vapour pressure may be what limits it."}}, "rev-vdW-DF2, if every adsorbate crowds every other": {"50 to 200 °C": "no growth of Mo, with solid MoO2 favoured", "225 to 350 °C": "no growth of Mo, with solid SiO2 favoured", "375 to 450 °C": "no growth of Mo, with solid MoO2 favoured", "475 to 600 °C": "no growth of Mo, with solid MoO2 favoured; the precursor by itself deposits more if its residues can form MoO2", "625 to 650 °C": "self-limited growth, with solid MoSi2 favoured; the precursor by itself deposits more if its residues can form MoO2"}, "rev-vdW-DF2, if a metal atom can join or leave the film with one halogen, as at a kink": {"50 to 450 °C": "no growth of Mo, with solid SiO2 favoured", "475 to 575 °C": "no growth of Mo, with solid SiO2 favoured; the precursor by itself deposits more if its residues can form MoO2", "600 to 625 °C": "self-limited growth, with solid SiO2 favoured; the precursor by itself deposits more if its residues can form MoO2", "650 °C": "self-limited growth, with solid MoSi2 favoured; the precursor by itself deposits more if its residues can form MoO2"}}, "one_simulated_cycle": {"about": "Cycle 6 of rev-vdW-DF2's simulation at 600 °C, on each nm². Only the largest amounts are given.", "doses": [{"dose": "MoO2Br2", "gases_given_off_less_taken_up": {"MoO2Br2(g)": -2.3, "MoOBr3(g)": 1.2, "MoO2Br(g)": 0.8, "SiO(g)": 0.54, "MoOBr2(g)": 0.05, "Br(g)": 0.034}, "left_after_its_purge": {"Si*": 16, "O*": 4.7, "MoO2*": 2.6, "Mo*": 2.2, "MoO3*": 1.3, "SiO*": 0.32}}, {"dose": "Si2H6", "gases_given_off_less_taken_up": {"H2(g)": 2.5, "SiO(g)": 1.2, "Si2H6(g)": -0.85}, "left_after_its_purge": {"Si*": 17, "O*": 4.9, "Mo*": 2.2, "MoO2*": 2.1, "MoO3*": 1.3, "SiO*": 0.14}}]}, "simulated_window_up_to_400_°C": {"rev-vdW-DF2": "none", "r²SCAN+rVV10": "none", "optB88-vdW": "none", "RPBE": "none", "agreement": "No functional has one.", "rev-vdW-DF2, if every adsorbate crowds every other": "none", "rev-vdW-DF2, if a metal atom can join or leave the film with one halogen, as at a kink": "none"}}